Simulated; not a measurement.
{"property": "adsorption energy", "adsorbate": "EtCOOH", "adsorbate_name": "propionic acid", "adsorbate_formula": "C3H6O2", "surface": "bare anatase TiO₂(101)", "series": ["Adsorption of the carboxylic acids, RCOOH, on bare anatase TiO₂(101), changing the group R", "Adsorption of ethyl compounds, EtX, on bare anatase TiO₂(101), changing the head group X", "Adsorption of EtCOOH on bare oxides, changing the oxide"], "definition": "The energy of the slab with one adsorbate, less those of the relaxed clean slab and the free adsorbate, so that a negative one means binding. It has no zero-point, thermal or spin–orbit term.", "method": "Plane-wave PAW DFT, with a dipole correction and Gaussian smearing of 0.01 eV, extrapolated to none. r²SCAN+rVV10 relaxed the slabs at a cutoff of 570 eV with the Γ point. rev-vdW-DF2, RPBE-D3, HSE06-D3 and ωB97M-V are self-consistent single points on those structures, at 510 eV (570 for ωB97M-V). D3 is the dftd3 library's, with zero damping for RPBE and Becke–Johnson damping for HSE06. The free adsorbate is in a box, at Γ, relaxed from a conformer that the learned potential OrbMol chose. The DFT code's cutoffs are the middle of a smooth edge, and its single points have its search for lower electronic states. The slab's runs have no spin, and that with the adsorbate was tested for a magnetic state.", "slab": "The slab was cut from the bulk crystal, with 4 corrugated layers, of which the lowest is held. Its back is bare and relaxed. Its cell has 96 O and 48 Ti, and one adsorbate on one side, which is 0.86 per nm².", "search": "The learned potential PET-MAD with D3 and another learned potential proposed poses from 240 starts and 48 further moves. DFT took a few steps in 10 trials, and went on to relax 4. The search was for the whole molecule, and didn't look for its reactions, whose products may lie much lower. Starts were put in contact, so a barrier may lie between the gas and a structure here.", "known_errors": "Against 25 measured energies of small molecules on bare MgO, TiO₂ and ZnO, r²SCAN+rVV10 passed our check. It missed them by 0.12 eV on average (20% of their mean), always binding too strongly, and changes between like cases by 0.08 eV (23%). The other methods' errors in the energies were 9% in rev-vdW-DF2, 17% in RPBE-D3, 24% in HSE06-D3 and 19% in ωB97M-V. In 76 adsorptions of molecules on silicon and, less often, its oxide and nitride, mostly weak ones, the mean differences from our values corrected to CCSD(T) were 8% (0.05 eV) for r²SCAN+rVV10, 10% for rev-vdW-DF2, 12% for ωB97M-V, 15% for RPBE-D3 and 17% for HSE06-D3. In 70 random cases, two searches that were at least as thorough as this one differed by over 0.05 eV in five (by up to 1.2 eV, or about 50%), and in a sixth only one of them found a minimum with the molecule whole. So a lower structure is missed in a few per cent or more. In 25 cases, 1.3 to 2 times the area moved the energy by 0.02 eV on average (1%), and 0.19 at most. In 27 cases on nine crystalline faces, a slab half as thick again moved it by 0.01 eV on average (1%) and 0.08 at most, but on rutile TiO₂(110) the thickness moved it by up to 0.3 eV (12%).", "adsorption_energy_eV": {"r²SCAN+rVV10": -1.46, "rev-vdW-DF2": -1.24, "RPBE-D3": -1.1, "HSE06-D3": -1.43, "ωB97M-V": -1.42}, "agreement": "The 5 functionals agree on the sign. They span 0.36 eV, or 25% of r²SCAN+rVV10's value.", "log10_of_the_desorption_rate_per_s": {"about": "Only an estimate, which takes the binding energy for the barrier. Its prefactor of 1e16 per second is assumed, and could be off by two or three powers of ten. Each 0.1 eV of error in the energy is about another, and r²SCAN+rVV10 mostly binds too strongly, so the true rate is probably higher, and may lie outside the range. A reaction may come first.", "150 °C": {"r²SCAN+rVV10": -1, "range_over_the_functionals": [-1, 3]}, "300 °C": {"r²SCAN+rVV10": 3, "range_over_the_functionals": [3, 6]}}, "in_r²SCAN+rVV10": {"geometry": {"about": "A bond here is a distance within 0.4 Å of the sum of two covalent radii, or 0.3 Å with H.", "binding": "1 of its O is bonded to 1 Ti of the surface. It donates 1 hydrogen bond.", "bonds_to_the_surface": {"adsorbate O (which had bonds to 1 C) to surface Ti (which had bonds to 5 O)": {"ang": [2.09], "bond_index_ICOBI": [0.35]}}, "hydrogen_bonds_ang": [{"adsorbate O–H···O": 1.58}], "height_of_its_lowest_O_over_the_outermost_O_ang": 1.19, "its_most_changed_bonds_free_and_adsorbed_ang": {"C–O": [[1.356, 1.298], [1.204, 1.237]], "O–H": [[0.968, 1.014]]}, "largest_move_in_the_slab_but_for_H_ang": {"Ti": 0.2}, "shortest_distance_to_its_periodic_images_ang": 7.33}, "parts_of_the_energy_eV": {"straining_the_slab": 0.4, "straining_the_adsorbate": 0.22, "joining_the_two_in_those_shapes": -2.08}, "rVV10's_term_within_the_whole_eV": -0.34, "bader_charges_e": {"net_on_the_adsorbate's_atoms": 0.04, "at_its_closest_bonds_before_and_after": {"adsorbate O (which had bonds to 1 C)": [-1.23, -1.28], "surface Ti (which had bonds to 5 O)": [2.29, 2.36]}}, "dipole_of_the_free_adsorbate_debye": 1.65, "shift_of_the_vacuum_level_on_adsorption_eV": -0.68, "other_relaxed_structures": [{"binding": "1 of its O is bonded to 1 Ti of the surface. It donates 1 hydrogen bond.", "closest_bonds": ["adsorbate O (which had bonds to 1 C) to surface Ti (which had bonds to 5 O), 2.08 Å"], "energy_from_the_same_zero_eV": -1.43}], "structure": {"about": "In Å, from the slab's nearest atom, with z along the outward normal.", "cell_ang": [[11.325, 0.0, 0.0], [0.0, 10.247, 0.0], [0.0, 0.0, 34.0]], "adsorbate": ["C 4.56 2.39 2.43", "C 3.31 1.71 2.98", "C 2.21 1.60 1.98", "O 1.95 2.53 1.20", "O 1.53 0.50 2.02", "H 5.30 2.51 3.21", "H 5.00 1.77 1.64", "H 4.32 3.37 2.02", "H 3.53 0.72 3.37", "H 2.91 2.30 3.81", "H 0.87 0.42 1.25"], "nearest_atoms_of_the_slab": ["O 0.00 0.00 0.00", "Ti 1.85 3.48 -0.66", "O 3.76 3.00 -0.74", "O 3.73 0.01 -0.02", "O -0.07 2.99 -0.69", "O 1.84 5.13 0.08", "O 1.84 1.55 -1.47", "O 5.61 5.09 0.01", "Ti -0.03 1.19 -1.48", "Ti -0.04 -1.63 -0.89", "Ti 5.64 3.49 -0.88", "O 5.63 1.53 -1.43", "O 1.84 -2.11 -0.64", "Ti 3.73 1.17 -1.47", "O 7.51 -0.03 0.01", "O 7.51 2.97 -0.61"]}}, "orbital_levels_from_the_vacuum_eV": {"about": "A thin slab's edges differ from a thick crystal's, and may be those of either face. An empty level within 1.2 eV of the vacuum is left out.", "r²SCAN+rVV10": {"clean_slab_over_the_whole_zone": {"highest_filled": -7.73, "lowest_empty": -4.96}, "free_adsorbate": {"highest_filled": -6.78}, "clean_slab_on_the_mesh": {"highest_filled": -7.85, "lowest_empty": -4.96}, "with_the_adsorbate_on_the_mesh": {"highest_filled": -7.17, "lowest_empty": -4.29, "shares_of_those_on_the_adsorbate": [0.02, 0.0]}}, "HSE06": {"clean_slab_over_the_whole_zone": {"highest_filled": -8.46, "lowest_empty": -4.55}, "free_adsorbate": {"highest_filled": -7.75}, "clean_slab_on_the_mesh": {"highest_filled": -8.58, "lowest_empty": -4.55}, "with_the_adsorbate_on_the_mesh": {"highest_filled": -7.9, "lowest_empty": -3.89, "shares_of_those_on_the_adsorbate": [0.01, 0.0]}}}, "runs_below": "They are those on the slab with its adsorbate, and any that ran out of memory. The references' had like inputs, and are left out with their warnings. The first steps were stopped after six on purpose, which the DFT code can call a failure.", "run_times": ["relaxations with a learned potential, and not DFT (155 atoms): 46 s on one shared H100.", "search for poses with the learned potential PET-MAD-S 1.6.0 and D3 (155 atoms): 2,177 s on 16 vCPUs (AMD EPYC).", "r²SCAN+rVV10 first steps from several poses in the DFT code, 3 runs (155 atoms): 208 to 565 s each on 8 vCPUs (AMD EPYC, Intel Xeon).", "r²SCAN+rVV10 relaxation, 4 runs (155 atoms): 140 to 373 s each on 8 vCPUs (AMD EPYC, Intel Xeon).", "r²SCAN+rVV10 single point, 2 runs (155 atoms): 555 to 712 s each on 8 vCPUs (Intel Xeon).", "rev-vdW-DF2 and RPBE single points (155 atoms): 55 s on 8 vCPUs (AMD EPYC).", "HSE06 single point (155 atoms): 1,086 s on 8 vCPUs (Intel Xeon).", "run in the DFT code that needed more memory: 901 s on 8 vCPUs (AMD EPYC).", "ωB97M-V single point (155 atoms): 2,227 s on 16 vCPUs (Intel Xeon)."]}